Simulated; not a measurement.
{"formula": "ZnMn2Se4", "space_group": "Fd-3m", "property": "surface energy and work function", "of": {"face": "(1 0 0)", "terminations": ["2 Se, with 2 Mn at 0.08 Å beneath it as cut", "Zn, with 2 Se at 1.25 Å beneath it as cut"]}, "method": {"name": "r²SCAN on a slab", "program": "dft", "known_error": "In our r²SCAN tests on four faces of Fe and Ni, work functions were 0.25 to 1.0 eV too low, and Fe's mean surface energy matched measurement; other magnets' are untested."}, "notes": ["The slab was started in the crystal's magnetic order, and no other was tried at the face.", "The surface stress is rough: in our test on one face of a metal, it went from 0.8 to 1.9 N/m with the mesh and the thickness.", "The moments are sizes, for each element's outermost atoms, however deep those lie. Each is within a sphere whose radius is about 0.4 of its atom's shortest bond, so a change in that bond at the face changes the value by that alone.", "The cut breaks 7.0 Mn–Se (2.58 Å) and 3.5 Zn–Se (2.45 Å) bonds per nm², for the two new faces together.", "The slab's two sides differ, so its energy and stress are their means, and any pair of numbers is in the order of the terminations.", "The slab is bare and stoichiometric. A learned potential (PET-OMat) chose its cut and starting positions, from which r²SCAN relaxed it, with its middle held. A reconstruction may have been missed, and no other thickness was tried.", "The remaining notes are on the crystal's structure and ground state.", "Without a U, r²SCAN can turn an insulating sulfide or selenide with moments into a metal, as r²SCAN did GaV₄S₈ in our tests, though most such metals had no gap in HSE06 either.", "r²SCAN can give a metal moments that are too large, or that the real one lacks, and can choose the wrong order."], "caution": "Some of these results are doubtful; see the notes after them.", "structure": {"origin_choice": 2, "cell": {"a": 10.656}, "sites": [["Zn", "8a", 0.125, 0.125, 0.125], ["Mn", "16d", 0.5, 0.5, 0.5], ["Se", "32e", 0.2578, 0.2578, 0.2578]], "relaxed_in": "r²SCAN", "starting_structure": "a calculated one from the Materials Project", "slab": {"atoms": 28, "thickness_A": 10.7, "surface_cell": {"a": 7.53, "b": 7.53, "gamma": 90.0}}}, "values": {"mean_surface_energy_J_per_m2": 0.47, "work_function_eV": [5.47, 5.45], "mean_tensile_surface_stress_averaged_over_directions_N_per_m": 1.3, "outer_atoms_move_out_from_slab_middle_A": [{"Se": 0.18}, {"Zn": -1.81}], "moment_within_spheres_of_topmost_atoms_μB": [{"Mn": 3.8}, {"Mn": 3.94}], "their_moment_within_spheres_in_the_crystal_μB": [{"Mn": 3.97}, {"Mn": 3.97}]}, "ground_state": {"method": "r²SCAN", "program": "dft", "energy_above_hull_meV_per_atom": 33, "magnetic_order": "ferromagnetic"}, "notes_on_the_results": {"notes": ["Relaxing moves Zn atoms by up to 1.8 Å, so the values are of a face that has rearranged, and may no longer end as it was cut.", "Another cut of this face gives 0.45 J/m², as the mean of its two sides.", "The remaining notes are on the crystal's structure and ground state.", "The Mn ions lie on a symmetry axis and, by a rough count from the net moment, may have their d level partly filled, and no run started from a Jahn–Teller distortion that alternates from ion to ion. So r²SCAN could have missed a gap that needs such a distortion, or an order of the orbitals or charges."]}, "run_times": {"this_property": ["The learned potential PET-OMat, first guess at the structure, which DFT may not use (14 atoms): 8 s on 4 vCPUs (AMD EPYC).", "The learned potential PET-OMat, screening and relaxations of candidate slabs, 3 runs (at most 96 atoms): from 94 s (1 face) to 4.0 min (7 faces) on 16 vCPUs (AMD EPYC), summing to 7.5 min.", "r²SCAN relaxation in a fixed cell (28 atoms, 25 k-points, spin-polarised, cell with vacuum, 6 steps): 3.7 min on 4 vCPUs (Intel Xeon 6975P-C).", "r²SCAN relaxation in a fixed cell, 2 runs (56 atoms, 15 k-points, spin-polarised, cell with vacuum): 1.9 min (4 steps) and 2.2 min (5 steps) on 16 vCPUs (AMD EPYC).", "r²SCAN relaxation in a fixed cell (42 atoms, 20 k-points, spin-polarised, cell with vacuum, 4 steps): 7 s on one H100 GPU.", "r²SCAN single point, 3 runs (spin-polarised): from 2.5 min (14 atoms, 864 k-points) to 8.5 min (28 atoms, 64 k-points, cell with vacuum) on 4 vCPUs, summing to 14 min.", "r²SCAN single point, 3 runs (spin-polarised): from 2.2 min (56 atoms, 40 k-points, cell with vacuum) to 3.7 min (56 atoms, 32 k-points, cell with vacuum) on 16 vCPUs (AMD EPYC), summing to 8.9 min.", "r²SCAN single point, 2 runs (spin-polarised): 8 s (42 atoms, 48 k-points, cell with vacuum) and 11 s (28 atoms, 416 k-points) on one H100 GPU.", "r²SCAN relaxation in a fixed cell, 2 runs (spin-polarised, cell with vacuum): 56 s (28 atoms, 25 k-points, 6 steps) and 3.0 min (42 atoms, 20 k-points, 4 steps) on 16 vCPUs (AMD EPYC).", "r²SCAN single point, 3 runs (spin-polarised): from 46 s (14 atoms, 704 k-points) to 4.0 min (42 atoms, 48 k-points, cell with vacuum) on 16 vCPUs (AMD EPYC), summing to 5.8 min.", "Together these used 9.3 vCPU-hours and 27 s of an H100.", "These runs were for 6 cuts of its faces together."]}}